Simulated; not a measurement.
{"material": "amorphous C₃₈H₃₃Si₂₉ at 2.379 g/cm³", "nominal_atomic_percent": {"C": 38.0, "H": 33.0, "Si": 29.0}, "how_its_cells_were_made": "Learned potentials (NEPs) cooled 6 melts of about 128 atoms (starting temperature 3400 to 4000 K) at 7.5 to 32 K/ps, at the stated density. Of several coolings of each, the amorphous one of lowest energy was annealed by the learned potential PET-MAD. The amorphous ones were 6 from the NEP fitted to PBEsol. VASP, in r²SCAN+rVV10 without spin, then relaxed each glass's atoms at 0 K. Springs hindered gas molecules from forming while it was hot. The density is an input. So fast a quench leaves far more dangling bonds than a real film has, and the composition may really crystallise or unmix.", "cells": 6, "density": {"method": "It's an input.", "g_per_cm3": 2.38}, "pressure": {"method": "The static pressure at that density, in r²SCAN+rVV10 by our DFT code.", "known_error": "It was within 1.5 GPa of VASP's in 19 films. It depends on the quench, and isn't a prediction of a deposited film's stress.", "gpa": 1.7}, "thermal_conductivity": {"method": "Calculated by the harmonic theory of Allen and Feldman, in r²SCAN+rVV10 without spin, by our plane-wave PAW DFT code. That relaxed each cell's atoms again at its volume, to 0.003 eV/Å, and found its force constants by perturbation theory, at 500 eV and the k-point (¼, ¼, ¼). They were interpolated to 4×4×4 wavevectors, with the long-ranged forces of the Born charges. Those forces are left out in cell 1, where the filled and empty levels at that k-point, which may be a defect's, lie within 0.5 eV, and the levels there are smeared by 0.05 eV. A mode's diffusivity sums its couplings to the others by the heat flux, and we gave that sum's delta function a Gaussian's standard deviation of 1.8 to 1.9 meV, which is four spacings of the lower half of the modes. The modes have Bose–Einstein statistics, and the structure is frozen at every temperature. Anharmonicity, the long free paths of sound waves, any electrons' heat and a film's interfaces are left out.", "known_error": "It failed its check, and can read far too low. For 17 films of silicon nitride, silicon and carbon at room temperature, it gave a median 0.7 of the measured value, and 0.4 to 1.0 for eight in ten. It told them apart no better than one constant does. Hydrogenated silicon came out at a third of the measured value, and a bulk diamond-like carbon at under a tenth. Three carbon films read 0.8 to 1.5 at room temperature, and 0.4 to 0.9 at 100 K.", "numerical_tests": "In tests on ten networks' cells, more k-points moved the value at 300 K by 1% or less, and the Born charges' forces by up to 3%. Twice the atoms raised silicon's by 11%. VASP's force constants, with our own sum, agreed within about 1% in one cell.", "cautions": ["Some of these results are doubtful; see the notes after them."], "at_300_k_w_per_m_k": 1.02, "its_standard_error_over_the_cells": 0.01, "by_cell_at_300_k_w_per_m_k": {"1": 1.02, "2": 1.03, "3": 0.972, "4": 1.05, "5": 1.03, "6": 1.0}, "thermal_diffusivity_at_300_k_mm2_per_s": 0.5, "by_temperature_w_per_m_k": {"100 K": 0.414, "150 K": 0.643, "200 K": 0.809, "250 K": 0.929, "300 K": 1.02, "400 K": 1.13, "500 K": 1.2, "600 K": 1.24}, "notes_on_the_results": {"cautions": ["In cell 1, halving or doubling the Gaussian changes the value at 300 K by 12%.", "In every cell, halving or doubling the Gaussian changes the value at 100 K by 15 to 27%."]}}, "minimum_thermal_conductivity": {"method": "Cahill and Pohl's formula, for comparison, with the speeds of sound from Voigt's averages of VASP's r²SCAN+rVV10 elastic constants. For those a learned potential proposed how the ions follow a strain.", "known_error": "For 17 films, the value at 300 K was a median 0.75 of the measured one, and 0.55 to 1.5 for eight in ten. It told them apart no better than one constant does.", "longitudinal_and_transverse_speeds_km_per_s": [9.55, 5.73], "at_300_k_w_per_m_k": 1.7, "at_high_temperature_w_per_m_k": 2.7}, "thermodynamics": {"method": "Our harmonic sums over the same r²SCAN+rVV10 modes of our DFT code, at constant volume.", "known_error": "They weren't checked against measurements. They leave out anharmonicity, expansion, the glass transition and the configurational entropy.", "heat_capacity_j_per_g_k": {"100 K": 0.184, "150 K": 0.361, "200 K": 0.539, "250 K": 0.707, "300 K": 0.856, "400 K": 1.09, "500 K": 1.25, "600 K": 1.37}, "vibrational_entropy_at_300_k_j_per_k_and_mole_of_atoms": 7.78, "zero_point_energy_mev_per_atom": 169.0}, "vibrations": {"method": "Our sums over the same harmonic r²SCAN+rVV10 modes and Allen–Feldman diffusivities of our DFT code, with the cells pooled. A participation ratio is 1 where all atoms share a mode's energy equally.", "known_error": "They weren't checked against measurements. In four cells of various glasses, VASP's wavenumbers agreed within about 5 cm⁻¹ (root mean square). So small a cell describes the lowest band poorly, and overstates a localised mode's participation ratio.", "columns": ["per cent of the modes", "their mean diffusivity in mm²/s", "per cent of the conductivity at 300 K", "their mean participation ratio at Γ", "per cent of the infrared intensity at Γ, by the Born charges of cells 2, 3, 4, 5 and 6"], "by_wavenumber_per_cm": {"0 to 200": [5.2, 1.378, 30.8, 0.29, 0.5], "200 to 400": [19.6, 0.632, 46.8, 0.33, 2.0], "400 to 600": [13.6, 0.341, 13.7, 0.28, 5.9], "600 to 800": [19.9, 0.15, 5.6, 0.25, 43.8], "800 to 1000": [18.9, 0.129, 3.0, 0.17, 35.5], "1000 to 1200": [7.0, 0.034, 0.2, 0.06, 5.2], "1200 to 1400": [2.8, 0.007, 0.0, 0.03, 0.8], "1400 to 1600": [2.0, 0.01, 0.0, 0.04, 0.2], "1800 to 2000": [0.1, 0.021, 0.0, 0.01, 1.3], "2000 to 2200": [0.6, 0.001, 0.0, 0.01, 1.4], "2200 to 2400": [0.9, 0.0, 0.0, 0.01, 1.5], "2800 to 3000": [1.9, 0.001, 0.0, 0.01, 0.9], "3000 to 3200": [7.0, 0.002, 0.0, 0.02, 0.9], "3200 to 3400": [0.4, 0.001, 0.0, 0.01, 0.0]}}, "dielectric_response": {"method": "Perturbation theory in r²SCAN+rVV10 by our DFT code, on a shifted 2×2×2 mesh, with the ions' part from the harmonic modes at Γ. One soft mode can dominate that part in a cell, so these are medians over cells 2, 3, 4, 5 and 6.", "known_error": "These weren't checked against measurements, and defect levels in a quenched cell's gap can inflate them. In 16 cells the electronic constant was a median 7% above that of a method in VASP, and the static one 11%.", "electronic_dielectric_constant": 5.47, "static_dielectric_constant": 7.79, "mean_born_charges_e": {"C": -1.85, "H": -0.09, "Si": 2.47}}, "run_times": ["r²SCAN+rVV10 relaxation, perturbation theory and Allen–Feldman sums in our DFT code (128 atoms): 653 s on 16 vCPUs (AMD EPYC).", "r²SCAN+rVV10 relaxation, perturbation theory with a field and Allen–Feldman sums in our DFT code, 5 runs (127 to 132 atoms): 435 to 721 s each on 16 vCPUs (AMD EPYC)."]}